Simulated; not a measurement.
{"series": "on hydroxylated monoclinic HfO₂(-111), with 2.3 terminal OH and 2.3 bridging OH per nm²: VOL₃ binds at O–H and loses L as HL", "what_changes": "the ligand L", "about": "These values are gathered from the members' own records, and the series may have further members that aren't given here. A pair of members is compared in the methods that have both. The methods disagree on it if two put it in opposite orders, each by more than any stated margin, and it's otherwise too close to tell if one is within that margin. Signs are counted likewise. A percentage is null where the mean size is within the margin. Agreement between methods doesn't show that they're right.", "quantities": [{"quantity": "the largest rise on the whole way from the reactants to the products, any desorption included, in eV", "methods_and_checks": ["Plane-wave PAW DFT on slabs in the DFT code, with no zero-point terms. A learned potential proposed the structures, r²SCAN+rVV10 converged them, and any other method is a single point on those. This sort of step missed our check against measurements. Against 4 measured apparent activation energies, of silanes with silica's OH and of water with Al–CH₃, with zero-point terms added, r²SCAN+rVV10 was off by 0.27 eV on average (31% of their mean size), and too low in 2. On the same structures the error was 0.26 eV (30%) in HSE06-D3(BJ), 0.28 eV (33%) in rev-vdW-DF2, 0.48 eV (56%) in RPBE. Of 5 differences over 0.3 eV between those cases, r²SCAN+rVV10 had the right sign in 3, and was off by 0.45 eV (55%) on average. One reference was measured in supercritical CO₂, and one is our slope through two measured rates. No barrier of a metal precursor, or on a nitride, was checked. As a rough test of energies, one molecule's ligand exchanges in r²SCAN+rVV10 released this share of a whole cycle's measured heat, which includes the film's condensation: 72% for Al₂O₃. RPBE has no dispersion term, so can put a state that dispersion binds, as it does a large adsorbed molecule, far too high. The methods' agreement is therefore also counted without it."], "members": [{"member": "Cl", "note": "Its own record lists a doubt. Its largest rise ends at a product far above its lowest.", "r²SCAN+rVV10": 0.62, "HSE06-D3(BJ)": 0.63, "rev-vdW-DF2": 0.57, "RPBE": 0.4, "ωB97M-V": 0.56}, {"member": "OiPr", "note": "Its own record lists a doubt.", "r²SCAN+rVV10": 0.46, "HSE06-D3(BJ)": 0.52, "rev-vdW-DF2": 0.39, "RPBE": 1.01, "ωB97M-V": 0.56}], "agreement": {"margin": 0.03, "all methods but RPBE": {"on_each_member's_sign": {"agree": 2, "disagree": 0}, "on_each_pair's_order": {"agree": 0, "disagree": 0, "too_close_to_tell": 1}}, "all methods": {"on_each_member's_sign": {"agree": 2, "disagree": 0}, "on_each_pair's_order": {"agree": 0, "disagree": 1}}, "HSE06-D3(BJ) against r²SCAN+rVV10": {"on_each_member's_sign": {"agree": 2, "disagree": 0}, "on_each_pair's_order": {"agree": 1, "disagree": 0}, "mean_difference": 0.035, "mean_absolute_difference_as_percent_of_the_mean_size": 6.5, "mean_absolute_difference_in_changes_between_members_as_percent_of_their_mean_size": 31.2}, "rev-vdW-DF2 against r²SCAN+rVV10": {"on_each_member's_sign": {"agree": 2, "disagree": 0}, "on_each_pair's_order": {"agree": 1, "disagree": 0}, "mean_difference": -0.06, "mean_absolute_difference_as_percent_of_the_mean_size": 11.1, "mean_absolute_difference_in_changes_between_members_as_percent_of_their_mean_size": 12.5}, "ωB97M-V against r²SCAN+rVV10": {"on_each_member's_sign": {"agree": 2, "disagree": 0}, "on_each_pair's_order": {"agree": 0, "disagree": 0, "too_close_to_tell": 1}, "mean_difference": 0.02, "mean_absolute_difference_as_percent_of_the_mean_size": 14.8, "mean_absolute_difference_in_changes_between_members_as_percent_of_their_mean_size": 100.0}, "RPBE against r²SCAN+rVV10": {"on_each_member's_sign": {"agree": 2, "disagree": 0}, "on_each_pair's_order": {"agree": 0, "disagree": 1}, "mean_difference": 0.165, "mean_absolute_difference_as_percent_of_the_mean_size": 71.3, "mean_absolute_difference_in_changes_between_members_as_percent_of_their_mean_size": 481.3}}}, {"quantity": "the adsorption energy, in eV", "methods_and_checks": ["Plane-wave PAW DFT on slabs in the DFT code, with no zero-point terms. A learned potential proposed the structures, r²SCAN+rVV10 converged them, and any other method is a single point on those. This sort of step missed our check against measurements. Against 4 measured apparent activation energies, of silanes with silica's OH and of water with Al–CH₃, with zero-point terms added, r²SCAN+rVV10 was off by 0.27 eV on average (31% of their mean size), and too low in 2. On the same structures the error was 0.26 eV (30%) in HSE06-D3(BJ), 0.28 eV (33%) in rev-vdW-DF2, 0.48 eV (56%) in RPBE. Of 5 differences over 0.3 eV between those cases, r²SCAN+rVV10 had the right sign in 3, and was off by 0.45 eV (55%) on average. One reference was measured in supercritical CO₂, and one is our slope through two measured rates. No barrier of a metal precursor, or on a nitride, was checked. As a rough test of energies, one molecule's ligand exchanges in r²SCAN+rVV10 released this share of a whole cycle's measured heat, which includes the film's condensation: 72% for Al₂O₃. RPBE has no dispersion term, so can put a state that dispersion binds, as it does a large adsorbed molecule, far too high. The methods' agreement is therefore also counted without it."], "members": [{"member": "Cl", "note": "Its own record lists a doubt. Its largest rise ends at a product far above its lowest.", "r²SCAN+rVV10": -1.7, "HSE06-D3(BJ)": -1.86, "rev-vdW-DF2": -1.33, "RPBE": -0.01, "ωB97M-V": -1.75}, {"member": "OiPr", "note": "Its own record lists a doubt.", "r²SCAN+rVV10": -2.72, "HSE06-D3(BJ)": -2.78, "rev-vdW-DF2": -2.12, "RPBE": 0.66, "ωB97M-V": -2.79}], "agreement": {"margin": 0.03, "all methods but RPBE": {"on_each_member's_sign": {"agree": 2, "disagree": 0}, "on_each_pair's_order": {"agree": 1, "disagree": 0}}, "all methods": {"on_each_member's_sign": {"agree": 0, "disagree": 1, "too_close_to_tell": 1}, "on_each_pair's_order": {"agree": 0, "disagree": 1}}, "HSE06-D3(BJ) against r²SCAN+rVV10": {"on_each_member's_sign": {"agree": 2, "disagree": 0}, "on_each_pair's_order": {"agree": 1, "disagree": 0}, "mean_difference": -0.11, "mean_absolute_difference_as_percent_of_the_mean_size": 5.0, "mean_absolute_difference_in_changes_between_members_as_percent_of_their_mean_size": 9.8}, "rev-vdW-DF2 against r²SCAN+rVV10": {"on_each_member's_sign": {"agree": 2, "disagree": 0}, "on_each_pair's_order": {"agree": 1, "disagree": 0}, "mean_difference": 0.485, "mean_absolute_difference_as_percent_of_the_mean_size": 21.9, "mean_absolute_difference_in_changes_between_members_as_percent_of_their_mean_size": 22.5}, "ωB97M-V against r²SCAN+rVV10": {"on_each_member's_sign": {"agree": 2, "disagree": 0}, "on_each_pair's_order": {"agree": 1, "disagree": 0}, "mean_difference": -0.06, "mean_absolute_difference_as_percent_of_the_mean_size": 2.7, "mean_absolute_difference_in_changes_between_members_as_percent_of_their_mean_size": 2.0}, "RPBE against r²SCAN+rVV10": {"on_each_member's_sign": {"agree": 0, "disagree": 1, "too_close_to_tell": 1}, "on_each_pair's_order": {"agree": 0, "disagree": 1}, "mean_difference": 2.54, "mean_absolute_difference_as_percent_of_the_mean_size": 114.7, "mean_absolute_difference_in_changes_between_members_as_percent_of_their_mean_size": 165.7}}}, {"quantity": "the reaction energy, in eV", "methods_and_checks": ["Plane-wave PAW DFT on slabs in the DFT code, with no zero-point terms. A learned potential proposed the structures, r²SCAN+rVV10 converged them, and any other method is a single point on those. This sort of step missed our check against measurements. Against 4 measured apparent activation energies, of silanes with silica's OH and of water with Al–CH₃, with zero-point terms added, r²SCAN+rVV10 was off by 0.27 eV on average (31% of their mean size), and too low in 2. On the same structures the error was 0.26 eV (30%) in HSE06-D3(BJ), 0.28 eV (33%) in rev-vdW-DF2, 0.48 eV (56%) in RPBE. Of 5 differences over 0.3 eV between those cases, r²SCAN+rVV10 had the right sign in 3, and was off by 0.45 eV (55%) on average. One reference was measured in supercritical CO₂, and one is our slope through two measured rates. No barrier of a metal precursor, or on a nitride, was checked. As a rough test of energies, one molecule's ligand exchanges in r²SCAN+rVV10 released this share of a whole cycle's measured heat, which includes the film's condensation: 72% for Al₂O₃. RPBE has no dispersion term, so can put a state that dispersion binds, as it does a large adsorbed molecule, far too high. The methods' agreement is therefore also counted without it."], "members": [{"member": "Cl", "note": "Its own record lists a doubt. Its largest rise ends at a product far above its lowest.", "r²SCAN+rVV10": -1.89, "HSE06-D3(BJ)": -2.0, "rev-vdW-DF2": -1.51, "RPBE": -0.5, "ωB97M-V": -1.83}, {"member": "OiPr", "note": "Its own record lists a doubt.", "r²SCAN+rVV10": -2.46, "HSE06-D3(BJ)": -2.63, "rev-vdW-DF2": -2.0, "RPBE": -0.41, "ωB97M-V": -2.62}], "agreement": {"margin": 0.03, "all methods but RPBE": {"on_each_member's_sign": {"agree": 2, "disagree": 0}, "on_each_pair's_order": {"agree": 1, "disagree": 0}}, "all methods": {"on_each_member's_sign": {"agree": 2, "disagree": 0}, "on_each_pair's_order": {"agree": 0, "disagree": 1}}, "HSE06-D3(BJ) against r²SCAN+rVV10": {"on_each_member's_sign": {"agree": 2, "disagree": 0}, "on_each_pair's_order": {"agree": 1, "disagree": 0}, "mean_difference": -0.14, "mean_absolute_difference_as_percent_of_the_mean_size": 6.4, "mean_absolute_difference_in_changes_between_members_as_percent_of_their_mean_size": 10.5}, "rev-vdW-DF2 against r²SCAN+rVV10": {"on_each_member's_sign": {"agree": 2, "disagree": 0}, "on_each_pair's_order": {"agree": 1, "disagree": 0}, "mean_difference": 0.42, "mean_absolute_difference_as_percent_of_the_mean_size": 19.3, "mean_absolute_difference_in_changes_between_members_as_percent_of_their_mean_size": 14.0}, "ωB97M-V against r²SCAN+rVV10": {"on_each_member's_sign": {"agree": 2, "disagree": 0}, "on_each_pair's_order": {"agree": 1, "disagree": 0}, "mean_difference": -0.05, "mean_absolute_difference_as_percent_of_the_mean_size": 5.1, "mean_absolute_difference_in_changes_between_members_as_percent_of_their_mean_size": 38.6}, "RPBE against r²SCAN+rVV10": {"on_each_member's_sign": {"agree": 2, "disagree": 0}, "on_each_pair's_order": {"agree": 0, "disagree": 1}, "mean_difference": 1.72, "mean_absolute_difference_as_percent_of_the_mean_size": 79.1, "mean_absolute_difference_in_changes_between_members_as_percent_of_their_mean_size": 115.8}}}]}